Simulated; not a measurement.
{"film": "amorphous In–Ga–Zn oxide (In:Ga:Zn = 3:2:1)", "defect": "one added H", "series": "Added H atoms in amorphous In–Ga–Zn oxide (In:Ga:Zn = 3:2:1), from site to site", "method": "Plane-wave PAW DFT in our DFT code, at the one k-point (¼, ¼, ¼) and at the film's own fixed lattice. r²SCAN found the structures, with the middle of a smooth cutoff at 330 eV in the searches and then at 540 eV. HSE06, DD-PBE0 and HISS are single points at those structures, at 510 eV. DD-PBE0 has 1/ε∞ = 0.267 of exact exchange, by the film's calculated ε∞, and HISS is a double range-separated hybrid. An even number of electrons was relaxed without spin, and then tested for a lower magnetic state in r²SCAN, but in the hybrids only at saddles with a narrow gap. \"HSE06, relaxed\" is no single point, but has each structure converged again in HSE06. At each charge DFT relaxed starting structures about the site, and for a full shell that stayed there a learned potential proposed more. The lowest form at the site was taken, which needn't be the lowest in the cell. Where hops were searched, it then settled, step by step, into any lower minimum that it reaches with its electrons kept, either over less than 0.2 eV or, if that minimum is no hop away, by a way no higher than its lowest hop. Values are for the settled form unless they say otherwise. H was searched throughout one sphere, of radius 3.5 Å about an O, so its forms lie at different places. At +1 it's a hydroxyl. At −1 it was searched as H⁻ on metal, and separately as a hydroxyl beside two electrons that metals trap within 4.2 Å of the H, and a level takes the lower of those in each method unless it says otherwise. That second search mostly began by drawing two metals together as the O between them made way. It had no learned potential, hops or settling, so how fast its form arises is unknown, and charge 0 wasn't started from it. A hop moves an O or H by over 1.5 Å to another site, or changes what an H is bonded to. It keeps any trapped electrons at every minimum and saddle on its way, and in r²SCAN has a barrier back of at least 0.15 eV. Its barrier is r²SCAN's highest saddle over the start, with no zero-point energy or correction for images. Where it has several, those within 0.1 eV of that one were tested too, and some lower ones, as where its prefactor is large. Its rate adds the waiting time over any of them that lengthens the wait by a quarter or more in some method. An untested one may still be the slowest. A rate is along that one way, and counts no time in any minimum but the start. A hop's end may fall further. A single hop may be undone, so these aren't the activation energies of diffusion. Climbing-image nudged elastic bands (NEBs) ran towards the likeliest neighbouring minima. A saddle was sought at each hump, and any that converged was relaxed down both sides, until saddles, or NEBs with no hump, joined the two ends, or a few rounds had run. The lowest hops found are given, with each sort of end in turn. Rates are from harmonic transition-state theory with quantum modes and no thermal expansion, times Skodje and Truhlar's tunnelling factor for a parabolic barrier. A prefactor is one saddle's rate divided by exp(−barrier/kT), so it includes the zero-point energy, which the barrier leaves out. Every method's rate has r²SCAN's prefactor, in which any other mode within 15 cm⁻¹ of zero counts as 15. The modes are the whole cell's, at the lower cutoff. Structures and charges are r²SCAN's. In, Ga and Zn count as bonded to O within 2.65, 2.35 and 2.5 Å, and to H within 2.45, 2.2 and 2.25. A bond to O is broken or made if it passes that by 0.15 Å on both sides. Coordinates are in Å from the O, the vacant site, the H or the middle of two H.", "film's_making": "The film is modelled by 8 cubic, periodic and stoichiometric cells of 174 atoms, with no surface and no hydrogen of their own. A learned potential cooled each from a melt, at 10 K/ps from 1,900 to 700 K, at no pressure. r²SCAN relaxed the cells to zero pressure, though a cube keeps a shear stress of about 1 GPa, and aged them: it put a vacancy (neutral, and +2) or a proton at each O, or a hydride beside each metal atom, relaxed, undid that and relaxed again, and kept any form that was over 0.04 eV lower with no O–O or metal–metal bond. A wider search can still find lower ones. A sputtered or ALD film isn't made so, and its structure may differ.", "known_errors": "At 34 sites r²SCAN's search was repeated with twice the effort and another seed. Of their 50 lowest barriers, 37 stayed within 0.05 eV. The rest moved by a median of 24%, and three several-fold, mostly as the defect began in another form. At the full cutoff and with opposite finite differences, 12 hops' r²SCAN prefactors moved by 0.08 of a decade (root mean square; 20%), but the harmonic approximation itself wasn't tested. Converged again in cells eight times as large, in r²SCAN at the lower cutoff, 61 barriers moved by 0.10 eV (root mean square; 12% of their mean), and most where the defect rearranges the film widely. Nine more had saddles whose filled level lay over r²SCAN's conduction edge or within 0.3 eV of it, and at least four of those ionised. Even with their electrons kept at the defect, the nine fell by 25% on average (17% in HSE06 at those structures), and two by over 75%. At the same structures, 31 r²SCAN barriers differed in VASP by 0.05 eV (root mean square; 6%). Against the RPA at the same structures, 36 barriers of defects with H were on average 12% lower in r²SCAN, and 7 to 8% in HSE06 and DD-PBE0, while HISS's scattered by 12%. For 24 of bare vacancies, the root mean square difference was 5% in HSE06 and DD-PBE0, 10% in r²SCAN and 14% in HISS. ", "lab_check": "We found no measurement of single hops in a film, or of H⁻'s, so only H⁺'s long-range diffusion was tested. For H⁺ in crystalline In₂O₃, HSE06's diffusivity at 450 °C was 6 times the measured one, within our bar of 30 times, but its activation energy was 44% (0.21 eV) too high, which misses our bar of 25%. In amorphous InGaZnO₄, HSE06's diffusivity (a geometric mean of eight cells) was off from four measured ones by a factor of 12 (from the logarithms' root mean square), within the bar of 30, being about 12 times too low at 100 °C and 19 times too high at 400. Its activation energy was 54% (0.44 eV) over the slope through those four, which misses the bar of 25%, and the other methods' were 46 to 68% over. The search was widened after the first comparison, in which HSE06 had a factor of 14 and 61%. The four are from one study, by way of a later paper's figure, of films rich in H whose ratio we took to be 1:1:1, and don't lie on one line: deuterium's slope up to 200 °C is 0.89 eV, and H's from 300 °C is 1.29. In crystalline ZnO, where we set no bar as measured slopes disagree, HSE06's diffusivity at 300 °C was about 85 times two measured ones, which traps may lower. Models of films' anneals and transistors' drift that were built on like calculations have missed their tests against measurements.", "cell": {"atoms": "In36 Ga24 Zn12 O102", "side_Å": 13.08, "film's_density_g/cm³": 6.15}, "site": "cell 8, site 85, an O that was chosen at random, apart from its cell's others", "charges": [{"charge": "+1", "start": {"hydrogen_is": "a hydroxyl", "hydrogen": [{"nearest_O_Å": 0.979, "next_O_Å": 2.13, "between_those_O_Å": 2.71, "nearest_O's_metals": "In at 2.16 Å (6 O), In at 2.30 Å (5 O), In at 2.37 Å (6 O)", "Bader_charge_e": 0.6}]}, "search": "17 relaxations at neighbouring places, 36 NEBs and 44 saddles", "hops": [{"hop": "the proton moves to another O", "saddles_on_the_way": 1, "H_moves_Å": [1.29], "film's_change": {"furthest_move": "O by 0.41 Å"}, "saddle": {"its_unstable_mode_moves_most": "H", "hydrogen": [{"nearest_O_Å": 1.219, "next_O_Å": 1.26, "between_those_O_Å": 2.4, "nearest_O's_metals": "In at 2.13 Å (5 O), In at 2.29 Å (6 O), In at 2.42 Å (5 O)", "Bader_charge_e": 0.6}], "atoms_within_3.5_Å_of_the_moving_H_xyz": "H 0.00 0.00 0.00; O -0.95 0.62 0.45; O 0.64 -1.08 -0.15; In -1.63 -1.51 -0.05; In -0.45 -0.26 2.65; O 1.50 0.70 -2.18; O 1.40 0.53 2.32; In 2.50 -0.88 1.05; In -2.49 1.46 -0.75; In 1.69 -1.58 -1.95; O -1.02 -2.13 1.91; O -2.57 -0.45 -1.64; Zn 1.27 2.40 1.66", "imaginary_wavenumber_cm⁻¹": 1173}, "end": {"hydrogen_is": "a hydroxyl", "hydrogen": [{"nearest_O_Å": 0.976, "next_O_Å": 2.41, "between_those_O_Å": 3.36, "nearest_O's_metals": "In at 2.14 Å (5 O), In at 2.35 Å (6 O)", "Bader_charge_e": 0.59}]}, "end_over_the_start_eV": {"r²SCAN": -0.05, "HSE06": -0.06, "DD-PBE0": -0.06, "HISS": -0.07, "HSE06, relaxed": -0.07}, "barrier_eV": {"r²SCAN": 0.39, "HSE06": 0.42, "DD-PBE0": 0.43, "HISS": 0.5, "HSE06, relaxed": 0.42}, "barrier's_range_across_methods": {"eV": 0.12, "percent_of_their_mean": 27}, "zero-point_change_eV": -0.13, "rates": {"100 °C": {"prefactor_THz": 1100.0, "log10_of_the_rate_per_second": {"r²SCAN": 9.8, "HSE06": 9.4, "DD-PBE0": 9.2, "HISS": 8.2, "HSE06, relaxed": 9.4}, "range_in_decades": 1.6, "H's_rate_over_D's": 6.3}, "250 °C": {"prefactor_THz": 240.0, "log10_of_the_rate_per_second": {"r²SCAN": 10.6, "HSE06": 10.3, "DD-PBE0": 10.2, "HISS": 9.5, "HSE06, relaxed": 10.4}, "range_in_decades": 1.1, "H's_rate_over_D's": 3.4}, "400 °C": {"prefactor_THz": 110.0, "log10_of_the_rate_per_second": {"r²SCAN": 11.1, "HSE06": 10.9, "DD-PBE0": 10.8, "HISS": 10.3, "HSE06, relaxed": 10.9}, "range_in_decades": 0.9, "H's_rate_over_D's": 2.6}}}, {"hop": "the proton moves to another O", "saddles_on_the_way": 2, "at_the_highest": "H turns on its O", "H_moves_Å": [3.56], "film's_change": {"furthest_move": "O by 0.60 Å", "move_over_0.5_Å": "1 O"}, "saddle": {"its_unstable_mode_moves_most": "H", "hydrogen": [{"nearest_O_Å": 0.961, "next_O_Å": 1.86, "between_those_O_Å": 2.73, "nearest_O's_metals": "In at 2.11 Å (6 O), In at 2.17 Å (5 O)", "Bader_charge_e": 0.56}], "atoms_within_3.5_Å_of_the_moving_H_xyz": "H 0.00 0.00 0.00; O 0.85 -0.18 -0.42; O -1.20 -0.35 1.39; In -2.18 0.32 -0.46; In 0.17 -2.07 1.51; In 2.45 0.75 0.71; O -1.42 2.25 0.13; In -0.69 1.54 2.15; O -1.88 -1.52 -1.34; In 1.57 0.08 -2.38; O 1.81 -0.76 2.10; O 1.22 2.20 1.80; O 0.60 -3.28 -0.22; O 3.30 0.31 -1.12", "imaginary_wavenumber_cm⁻¹": 176}, "end": {"hydrogen_is": "a hydroxyl", "hydrogen": [{"nearest_O_Å": 0.97, "next_O_Å": 2.53, "between_those_O_Å": 3.27, "nearest_O's_metals": "Ga at 1.94 Å (4 O), In at 2.20 Å (6 O), In at 2.51 Å (6 O)", "Bader_charge_e": 0.59}]}, "end_over_the_start_eV": {"r²SCAN": 0.18, "HSE06": 0.2, "DD-PBE0": 0.2, "HISS": 0.2, "HSE06, relaxed": 0.2}, "barrier_eV": {"r²SCAN": 0.81, "HSE06": 0.82, "DD-PBE0": 0.82, "HISS": 0.83, "HSE06, relaxed": 0.82}, "barrier's_range_across_methods": {"eV": 0.02, "percent_of_their_mean": 2}, "zero-point_change_eV": -0.03, "rates": {"100 °C": {"prefactor_THz": 7.5, "log10_of_the_rate_per_second": {"r²SCAN": 1.9, "HSE06": 1.8, "DD-PBE0": 1.8, "HISS": 1.6, "HSE06, relaxed": 1.9}, "range_in_decades": 0.3, "H's_rate_over_D's": 1.3}, "250 °C": {"prefactor_THz": 6.9, "log10_of_the_rate_per_second": {"r²SCAN": 5.0, "HSE06": 5.0, "DD-PBE0": 5.0, "HISS": 4.8, "HSE06, relaxed": 5.0}, "range_in_decades": 0.2, "H's_rate_over_D's": 1.2}, "400 °C": {"prefactor_THz": 6.8, "log10_of_the_rate_per_second": {"r²SCAN": 6.7, "HSE06": 6.7, "DD-PBE0": 6.7, "HISS": 6.6, "HSE06, relaxed": 6.7}, "range_in_decades": 0.1, "H's_rate_over_D's": 1.2}}}, {"hop": "the proton moves to another O", "saddles_on_the_way": 2, "H_moves_Å": [4.31], "film's_change": {"furthest_move": "O by 0.69 Å", "move_over_0.5_Å": "1 O", "bonds_made": "1 In–O"}, "saddle": {"its_unstable_mode_moves_most": "H", "hydrogen": [{"nearest_O_Å": 0.985, "next_O_Å": 1.83, "between_those_O_Å": 2.61, "nearest_O's_metals": "In at 2.14 Å (5 O), In at 2.26 Å (6 O), In at 2.30 Å (6 O)", "Bader_charge_e": 0.59}], "atoms_within_3.5_Å_of_the_moving_H_xyz": "H 0.00 0.00 0.00; O -0.86 0.18 0.45; O 0.76 0.58 -1.56; O 1.94 -0.47 0.92; In -1.37 0.86 -1.65; In 0.53 -2.21 0.70; In -0.48 2.15 1.18; In 2.48 1.16 -0.40; O -1.51 -2.47 0.18; O -1.66 -1.09 -2.32; In -2.78 -0.98 0.97; O 1.45 2.70 0.80; O -1.17 2.86 -0.84; O 0.13 -1.76 2.71; O -0.16 1.23 3.05; O 0.88 -3.03 -1.23", "imaginary_wavenumber_cm⁻¹": 72}, "end": {"hydrogen_is": "a hydroxyl", "hydrogen": [{"nearest_O_Å": 1.006, "next_O_Å": 1.69, "between_those_O_Å": 2.53, "nearest_O's_metals": "In at 2.20 Å (5 O), In at 2.23 Å (6 O), In at 2.25 Å (6 O), In at 2.55 Å (6 O)", "Bader_charge_e": 0.63}]}, "end_over_the_start_eV": {"r²SCAN": 0.73, "HSE06": 0.81, "DD-PBE0": 0.82, "HISS": 0.91, "HSE06, relaxed": 0.81}, "barrier_eV": {"r²SCAN": 1.18, "HSE06": 1.32, "DD-PBE0": 1.34, "HISS": 1.51, "HSE06, relaxed": 1.32}, "barrier's_range_across_methods": {"eV": 0.33, "percent_of_their_mean": 25}, "zero-point_change_eV": -0.06, "rates": {"100 °C": {"prefactor_THz": 29.0, "log10_of_the_rate_per_second": {"r²SCAN": -2.4, "HSE06": -4.3, "DD-PBE0": -4.6, "HISS": -7.0, "HSE06, relaxed": -4.3}, "range_in_decades": 4.5, "H's_rate_over_D's": 1.1}, "250 °C": {"prefactor_THz": 21.0, "log10_of_the_rate_per_second": {"r²SCAN": 2.0, "HSE06": 0.6, "DD-PBE0": 0.4, "HISS": -1.2, "HSE06, relaxed": 0.7}, "range_in_decades": 3.2, "H's_rate_over_D's": 1.1}, "400 °C": {"prefactor_THz": 18.0, "log10_of_the_rate_per_second": {"r²SCAN": 4.5, "HSE06": 3.4, "DD-PBE0": 3.3, "HISS": 2.0, "HSE06, relaxed": 3.4}, "range_in_decades": 2.5, "H's_rate_over_D's": 1.1}}}]}, {"charge": "−1", "start": {"hydrogen_is": "H on metal", "hydrogen": [{"nearest_O_Å": 2.534, "its_metals": "In at 1.76 Å (4 O), Zn at 2.08 Å (4 O)", "Bader_charge_e": -0.39}]}, "search": "22 relaxations at neighbouring places, 13 NEBs and 16 saddles", "ionising": "It can give electrons to the conduction band, as it becomes a hydroxyl. In r²SCAN the lowest such way found has its top 0.87 eV over the start. That is only an upper bound, and has no rate, since the band lies well over its true edge at this k-point.", "hops": [{"hop": "H moves among the metals", "saddles_on_the_way": 1, "H_moves_Å": [1.9], "film's_change": {"furthest_move": "O by 1.05 Å", "move_over_0.5_Å": "3 O", "bonds_broken": "3 In–O", "bonds_made": "3 In–O"}, "saddle": {"its_unstable_mode_moves_most": "H", "hydrogen": [{"nearest_O_Å": 2.312, "its_metals": "Zn at 1.70 Å (4 O), In at 2.30 Å (5 O)", "Bader_charge_e": -0.46}], "atoms_within_3.5_Å_of_the_moving_H_xyz": "H 0.00 0.00 0.00; Zn -1.66 0.32 0.16; In -0.08 -0.18 -2.29; O -0.98 1.54 -1.42; O -1.36 -1.50 1.58; O 1.20 -2.18 0.92; In 0.41 -0.79 2.49; Ga -0.50 -2.63 0.38; O -0.61 -2.26 -1.41; O 1.16 1.37 2.27; In 0.96 2.75 0.61; O 2.83 -0.76 -1.17; O -2.98 -0.66 -0.92; O -2.69 0.73 1.79; O 2.47 2.14 -0.60; Ga 2.48 -2.37 -0.39", "imaginary_wavenumber_cm⁻¹": 157}, "end": {"hydrogen_is": "H on metal", "hydrogen": [{"nearest_O_Å": 2.411, "its_metals": "Zn at 1.77 Å (4 O), In at 1.93 Å (5 O)", "Bader_charge_e": -0.47}]}, "end_over_the_start_eV": {"r²SCAN": 0.07, "HSE06": 0.19, "DD-PBE0": 0.2, "HISS": 0.34, "HSE06, relaxed": 0.19}, "barrier_eV": {"r²SCAN": 0.29, "HSE06": 0.45, "DD-PBE0": 0.47, "HISS": 0.62, "HSE06, relaxed": 0.45}, "barrier's_range_across_methods": {"eV": 0.33, "percent_of_their_mean": 72}, "zero-point_change_eV": -0.06, "rates": {"100 °C": {"prefactor_THz": 56.0, "log10_of_the_rate_per_second": {"r²SCAN": 9.8, "HSE06": 7.7, "DD-PBE0": 7.5, "HISS": 5.4, "HSE06, relaxed": 7.7}, "range_in_decades": 4.4, "H's_rate_over_D's": 1.3}, "250 °C": {"prefactor_THz": 40.0, "log10_of_the_rate_per_second": {"r²SCAN": 10.8, "HSE06": 9.3, "DD-PBE0": 9.1, "HISS": 7.6, "HSE06, relaxed": 9.3}, "range_in_decades": 3.2, "H's_rate_over_D's": 1.2}, "400 °C": {"prefactor_THz": 34.0, "log10_of_the_rate_per_second": {"r²SCAN": 11.4, "HSE06": 10.2, "DD-PBE0": 10.0, "HISS": 8.9, "HSE06, relaxed": 10.2}, "range_in_decades": 2.5, "H's_rate_over_D's": 1.2}}}, {"hop": "H moves among the metals", "saddles_on_the_way": 1, "H_moves_Å": [3.87], "film's_change": {"furthest_move": "O by 0.97 Å", "move_over_0.5_Å": "5 O", "bonds_broken": "4 In–O", "bonds_made": "2 In–O"}, "saddle": {"its_unstable_mode_moves_most": "H", "hydrogen": [{"nearest_O_Å": 2.093, "its_metals": "Ga at 1.52 Å (3 O), Zn at 2.08 Å (4 O), Zn at 2.14 Å (5 O)", "Bader_charge_e": -0.4}], "atoms_within_3.5_Å_of_the_moving_H_xyz": "H 0.00 0.00 0.00; Ga 1.03 -1.11 0.16; Zn -0.39 2.04 0.14; O -1.51 1.00 -1.05; Zn -0.84 -0.57 -1.88; O 0.24 1.22 1.82; O 0.67 -1.89 -1.53; O 2.62 -0.43 0.76; O -1.81 -2.10 -0.80; O 0.68 -2.63 1.08; O -2.48 0.06 1.60; Ga -2.59 -1.59 0.72; Ga -1.38 1.11 2.66; O 0.76 3.02 -1.16; In 2.01 0.83 2.61", "imaginary_wavenumber_cm⁻¹": 243}, "end": {"hydrogen_is": "H on metal", "hydrogen": [{"nearest_O_Å": 2.26, "its_metals": "Ga at 1.65 Å (4 O), Ga at 1.73 Å (4 O)", "Bader_charge_e": -0.46}]}, "end_over_the_start_eV": {"r²SCAN": 0.29, "HSE06": 0.47, "DD-PBE0": 0.5, "HISS": 0.75, "HSE06, relaxed": 0.47}, "barrier_eV": {"r²SCAN": 1.4, "HSE06": 1.46, "DD-PBE0": 1.47, "HISS": 1.58, "HSE06, relaxed": 1.46}, "barrier's_range_across_methods": {"eV": 0.18, "percent_of_their_mean": 12}, "zero-point_change_eV": -0.01, "rates": {"100 °C": {"prefactor_THz": 8.2, "log10_of_the_rate_per_second": {"r²SCAN": -6.1, "HSE06": -6.8, "DD-PBE0": -7.0, "HISS": -8.4, "HSE06, relaxed": -6.8}, "range_in_decades": 2.4, "H's_rate_over_D's": 0.9}, "250 °C": {"prefactor_THz": 9.3, "log10_of_the_rate_per_second": {"r²SCAN": -0.6, "HSE06": -1.1, "DD-PBE0": -1.2, "HISS": -2.3, "HSE06, relaxed": -1.1}, "range_in_decades": 1.7, "H's_rate_over_D's": 1.0}, "400 °C": {"prefactor_THz": 10.0, "log10_of_the_rate_per_second": {"r²SCAN": 2.5, "HSE06": 2.1, "DD-PBE0": 2.0, "HISS": 1.2, "HSE06, relaxed": 2.1}, "range_in_decades": 1.3, "H's_rate_over_D's": 1.1}}}]}], "note_on_the_runs": "A run of rough relaxations has up to four, with the time of all and the steps of the longest.", "run_times": ["rough r²SCAN relaxations of a search, in our DFT code, 11 runs (175 atoms): 171 to 3,514 s each on 4 vCPUs (AMD EPYC, Intel Xeon).", "rough r²SCAN bands, with their saddles and descents, in our DFT code, 18 runs (175 atoms): 311 to 6,042 s each on 8 vCPUs (AMD EPYC, Intel Xeon).", "rough r²SCAN bands, with their saddles and descents, in our DFT code, 31 runs (175 atoms): 231 to 7,094 s each on 4 vCPUs (AMD EPYC, Intel Xeon).", "r²SCAN saddle search and single point, in our DFT code, 6 runs (175 atoms): 203 to 843 s each on 8 vCPUs (AMD EPYC, Intel Xeon).", "single points in HSE06, DD-PBE0, HISS, with the search for lower states, in our DFT code, 10 runs (175 atoms): 43 to 71 s each on one H100.", "HSE06 saddle search and single point, in our DFT code, 5 runs (175 atoms): 33 to 53 s each on one H100.", "r²SCAN relaxation and single point, in our DFT code, 5 runs (175 atoms): 183 to 762 s each on 8 vCPUs (AMD EPYC, Intel Xeon).", "HSE06 relaxation and single point, in our DFT code, 5 runs (175 atoms): 24 to 36 s each on one H100.", "the whole cell's rough r²SCAN force constants, by finite differences, in our DFT code, 8 runs (175 atoms): 208 to 269 s each on one H100.", "single points in r²SCAN, HSE06, DD-PBE0, HISS, with the search for lower states, in our DFT code, 2 runs (175 atoms): 44 to 45 s each on one H100."]}